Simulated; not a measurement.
{"formula": "MgSnSb2", "space_group": "I-42d", "property": "infrared spectrum", "method": {"name": "r²SCAN+rVV10, from the harmonic vibrations at Γ and the Born charges, with the response to a field in r²SCAN", "program": "dft", "known_error": "In our tests of r²SCAN on 200 measured infrared and Raman lines of 41 crystals, half of the frequencies were within 1.6% and nine in ten within 7%, soft ones worst, but no intensity was compared with a measurement."}, "notes": ["By symmetry, the optical modes are A1 + 3B1, seen in Raman spectra alone; 3B2 + 6E, seen in both Raman and infrared spectra; and 2A2, seen in neither.", "Only a few kinds of bond are examined in naming a mode's motion, so it may also stretch others.", "The lines are at their harmonic, transverse frequencies. Stability away from Γ wasn't calculated. Intensities are areas, averaged over directions and for a mole of the formula as it's written. A relative one has the largest as 100, and is null where symmetry forbids the line. Brackets give the direction of the field that is absorbed. Only the main shares of the kinetic energy are given.", "The values leave out spin–orbit coupling.", "The remaining notes are on the crystal's structure and ground state.", "Without spin–orbit coupling, a narrow gap in r²SCAN+rVV10 of a compound of Sb, Te, Hg or Tl can be too wide as well as too narrow.", "With spin–orbit coupling a gap in r²SCAN+rVV10 is usually too narrow, so it needn't be nearer the real one than the gap without."], "values": {"infrared_active_lines": 9, "strongest_line_cm-1": 256, "its_intensity_km_per_mol": 293, "total_intensity_km_per_mol": 657, "highest_polar_longitudinal_frequency_cm-1": 266, "lines": [{"frequency_cm-1": 43, "symmetry": "E (⊥ c)", "relative_intensity": 0, "raman_active": true, "kinetic_energy": "Sb 66%, Sn 24%"}, {"frequency_cm-1": 65, "symmetry": "B2 (∥ c)", "relative_intensity": 2, "raman_active": true, "kinetic_energy": "Sb 64%, Sn 22%"}, {"frequency_cm-1": 66, "symmetry": "E (⊥ c)", "relative_intensity": 1, "raman_active": true, "kinetic_energy": "Sb 68%, Sn 25%"}, {"frequency_cm-1": 70, "symmetry": "B1", "relative_intensity": null, "raman_active": true, "kinetic_energy": "Sb 57%, Sn 33%"}, {"frequency_cm-1": 122, "symmetry": "A2", "relative_intensity": null, "raman_active": false, "kinetic_energy": "Sb 100%"}, {"frequency_cm-1": 129, "symmetry": "A1", "relative_intensity": null, "raman_active": true, "kinetic_energy": "Sb 100%"}, {"frequency_cm-1": 137, "symmetry": "A2", "relative_intensity": null, "raman_active": false, "kinetic_energy": "Sb 100%", "motion": "stretches Sn–Sb"}, {"frequency_cm-1": 170, "symmetry": "E (⊥ c)", "relative_intensity": 2, "raman_active": true, "kinetic_energy": "Sn 67%, Sb 27%", "motion": "stretches Sn–Sb"}, {"frequency_cm-1": 172, "symmetry": "B1", "relative_intensity": null, "raman_active": true, "kinetic_energy": "Sn 66%, Sb 32%", "motion": "stretches Sn–Sb"}, {"frequency_cm-1": 181, "symmetry": "B2 (∥ c)", "relative_intensity": 13, "raman_active": true, "kinetic_energy": "Sb 53%, Sn 47%", "motion": "stretches Sn–Sb"}, {"frequency_cm-1": 181, "symmetry": "E (⊥ c)", "relative_intensity": 20, "raman_active": true, "kinetic_energy": "Sn 53%, Sb 47%", "motion": "stretches Sn–Sb"}, {"frequency_cm-1": 244, "symmetry": "E (⊥ c)", "relative_intensity": 39, "raman_active": true, "kinetic_energy": "Mg 87%", "motion": "stretches Mg–Sb"}, {"frequency_cm-1": 256, "symmetry": "E (⊥ c)", "relative_intensity": 100, "raman_active": true, "kinetic_energy": "Mg 84%, Sb 16%", "motion": "stretches Mg–Sb"}, {"frequency_cm-1": 258, "symmetry": "B2 (∥ c)", "relative_intensity": 47, "raman_active": true, "kinetic_energy": "Mg 80%, Sb 19%", "motion": "stretches Mg–Sb"}, {"frequency_cm-1": 259, "symmetry": "B1", "relative_intensity": null, "raman_active": true, "kinetic_energy": "Mg 88%", "motion": "stretches Mg–Sb"}]}, "structure": {"cell": {"a": 6.538, "c": 12.842}, "sites": [["Mg", "4a", 0, 0, 0], ["Sn", "4b", 0, 0, 0.5], ["Sb", "8d", 0.249, 0.25, 0.125]], "relaxed_in": "r²SCAN+rVV10", "starting_structure": "a calculated one, made by putting other elements into a structure from the Materials Project or the Crystallography Open Database and relaxing it with the learned potential PET-OMat"}, "ground_state": {"method": "r²SCAN+rVV10", "program": "dft", "energy_above_hull_meV_per_atom": 22, "magnetic_order": "none"}, "notes_on_the_results": {"notes": ["The Born charges, as means over directions and each element's atoms, are 1.75 for Mg, 1.96 for Sn and −1.86 for Sb. A line's dipole needn't follow from the mean Born charges, since their principal values run from −2.29 to −1.46 for Sb."]}, "run_times": {"this_property": ["r²SCAN+rVV10 finite-difference Γ-point phonons with their ground state (8 atoms, 75 k-points): 63 s on 4 vCPUs (AMD EPYC 9R45).", "r²SCAN DFPT permittivity and Born charges with their ground state (8 atoms, 75 k-points, further k-points of its own for the field's response): 1.8 min on 4 vCPUs (Intel Xeon 6975P-C).", "Together these used 12 vCPU-minutes."]}}